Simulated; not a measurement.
{"formula": "ZnO", "space_group": "Fm-3m", "property": "elastic stiffness", "method": {"name": "r²SCAN, from the stresses under strains of about 1% with the atoms relaxed, at 0 K", "program": "dft", "known_error": "In our tests of r²SCAN on semiconductors and insulators without moments, the bulk modulus was typically 6% from the measured one (167 crystals), and the shear modulus 4%, mostly too high (57)."}, "notes": ["The constants are the independent ones, in Voigt's notation.", "The first three moduli are a polycrystal's, as Hill's means of Reuss's and Voigt's bounds, and they give the sound speeds and the Debye temperature. The hydrostatic bulk modulus is a single crystal's, in the limit of zero pressure. The minimum conductivity is Cahill's estimate of what vibrations alone would carry in the same solid fully disordered, at high temperature, and isn't the crystal's.", "An elastically stable crystal can still have unstable vibrations.", "The remaining notes are on the crystal's structure and ground state.", "A real form can lie above another if it is made at high pressure or temperature. DFT can also misrank two forms, as r²SCAN puts rutile above anatase, and hcp Co above bcc.", "The gap of an oxide of Zn, Cd, In or tetravalent Sn in r²SCAN is often half the real one."], "caution": "The crystal's structure or ground state is in some doubt; see the notes after the results.", "values": {"bulk_modulus_GPa": 193, "shear_modulus_GPa": 74.6, "young_modulus_GPa": 198, "poisson_ratio": 0.33, "elastically_stable": true, "elastic_constants_GPa": {"C11": 262, "C12": 159, "C44": 95.4}, "density_g_per_cm3": 6.96, "hydrostatic_bulk_modulus_GPa": 193, "bulk_modulus_bounds_GPa": [193, 193], "shear_modulus_bounds_GPa": [71.2, 77.9], "universal_anisotropy_index": 0.47, "bulk_over_shear_modulus": 2.59, "young_moduli_along_x_y_z_GPa": [142, 142, 142], "linear_compressibilities_along_x_y_z_per_TPa": [1.73, 1.73, 1.73], "longitudinal_sound_speed_km_per_s": 6.49, "transverse_sound_speed_km_per_s": 3.27, "mean_sound_speed_km_per_s": 3.67, "debye_temperature_K": 512, "minimum_lattice_thermal_conductivity_W_per_m_K": 1.6}, "measured": ["The measured bulk modulus is 191 GPa, at 300 K, by x-ray diffraction under pressure, on a polycrystal, the lower of two fits, the other giving 201 GPa (Decremps et al., Europhysics Letters, 2000).", "Crystals usually soften as they warm, so a modulus that is measured at room temperature tends to lie below the true one at 0 K.", "Measured on ZnO (wurtzite, P63mc): Debye temperature 400 K (300 K).", "Measured on ZnO (wurtzite, P63mc): Debye temperature 416 K (calorimetric, low-temperature limit).", "Measured on ZnO (P63mc): Debye temperature 416 K.", "Measured on ZnO (hexagonal, P63mc): Poisson's ratio 0.358 (polycrystal, 293 K).", "Measured on ZnO (wurtzite, P63mc): Poisson's ratio 0.353 (Voigt average from measured single-crystal stiffnesses).", "Measured on ZnO (P63mc): Poisson's ratio 0.36 (polycrystal, 298 K).", "Measured on ZnO (P63mc): Young's modulus 123 GPa.", "Measured on ZnO (P63mc): Young's modulus 122 GPa (single crystal).", "Measured on ZnO (P63mc): Young's modulus 123 GPa (298 K, isotropic average from single-crystal elastic constants).", "Measured: bulk modulus 202.5 GPa (powder, 300 K, high-pressure X-ray diffraction).", "Measured: density 6.91 g/cm³ (rock salt).", "Measured on ZnO (P63mc): longitudinal speed of sound 6.4 km/s (300 K).", "Measured on ZnO (P63mc): longitudinal speed of sound 5.96 km/s (Voigt-Reuss-Hill average of measured elastic constants).", "Measured on ZnO (zincite, P63mc): longitudinal speed of sound 6.4 km/s.", "Measured on ZnO (P63mc): shear modulus 45.6 GPa (ceramic, pore-free).", "Measured on ZnO (P63mc): shear modulus 45.5 GPa (single crystal, 298 K).", "Measured on ZnO (zincite, P63mc): shear modulus 46.8 GPa (single crystal, 298 K).", "Measured on ZnO (P63mc): transverse speed of sound 2.73 km/s (303 K).", "Measured on ZnO (wurtzite, P63mc): transverse speed of sound 2.833 km/s (single crystal, 293 K, Hill average from single-crystal constants, ultrasonic pulse).", "Measured on ZnO (ZnO structure, P63mc): transverse speed of sound 2.8 km/s (polycrystal)."], "structure": {"cell": {"a": 4.267}, "sites": [["Zn", "4a", 0, 0, 0], ["O", "4b", 0.5, 0.5, 0.5]], "relaxed_in": "r²SCAN", "starting_structure": "a calculated one from the Materials Project"}, "ground_state": {"method": "r²SCAN", "program": "dft", "energy_above_hull_meV_per_atom": 103, "magnetic_order": "none"}, "notes_on_the_results": {"notes": ["The remaining notes are on the crystal's structure and ground state.", "The crystal lies 103 meV per atom above another structure of this formula, a measured one (COD 2300450) in space group P6_3mc."]}, "run_times": {"this_property": ["r²SCAN relaxation in a fixed cell for the elastic constants, 2 runs (2 atoms, 10×10×10 k-mesh, 1 step): 2 s each on 4 vCPUs (AMD EPYC)."]}}